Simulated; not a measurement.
{"formula": "TaRu2Pd", "space_group": "P4/mmm", "property": "plasma frequency and Fermi velocity", "method": {"name": "r²SCAN", "program": "The DFT code and BoltzTraP2 26.3.1", "known_error": "In our tests on 28 metals, its plasma frequencies missed the measured ones by 13% in the median and were mostly too high, most of all in the magnets Fe and FeSn, at 1.7 and 2.6 times the measured."}, "notes": ["BoltzTraP2 interpolated the bands from 320 irreducible k-points. The sums over the Fermi surface are at 300 K, without spin–orbit coupling. The plasma frequency is Drude's, unscreened. All electrons are taken to have one mean free path λ, which isn't calculated. Correlations that make electrons heavier are left out."], "values": {"plasma_frequency_eV": 6.06, "rms_fermi_velocity_1e5_m_per_s": 5.49, "resistivity_times_mean_free_path_1e-16_ohm_m2": 8.08, "lowest_plasma_frequency_eV": 5.55, "highest_plasma_frequency_eV": 6.3, "resistivity_times_mean_free_path_along_best_axis_1e-16_ohm_m2": 7.47, "resistivity_times_mean_free_path_along_worst_axis_1e-16_ohm_m2": 9.68}, "structure": {"cell": {"a": 3.916, "c": 3.819}, "sites": [["Ta", "1a", 0, 0, 0], ["Ru", "2e", 0, 0.5, 0.5], ["Pd", "1c", 0.5, 0.5, 0]], "relaxed_in": "r²SCAN", "starting_structure": "a calculated one from the Alexandria database"}, "ground_state": {"method": "r²SCAN", "program": "dft", "energy_above_hull_meV_per_atom": 51, "magnetic_order": "none"}, "notes_on_the_results": {"notes": ["The plasma frequency is 6.30 eV in the ab plane and 5.55 along c, with a root mean square of 6.06. On their own k-mesh, these sums have 0.68 states per eV and atom at the Fermi level.", "The resistivity times λ is 7.47 × 10⁻¹⁶ Ω m² in the ab plane and 9.68 along c, with a harmonic mean of 8.08."]}, "run_times": {"this_property": ["r²SCAN single point with band energies, 3 runs (4 atoms, 686 k-points): from 9 s (bands at 128 k-points) to 14 s (bands at 320 k-points) on 4 vCPUs, summing to 35 s.", "BoltzTraP2, band interpolation and Boltzmann transport, 2 runs (4 atoms, 6 bands): 12 s (128 irreducible k-points) and 13 s (320 irreducible k-points) on 4 vCPUs (AMD EPYC).", "Together these used 4.0 vCPU-minutes."]}}